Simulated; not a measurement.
{"step": "H in the O vacancy + H on a nearby anion → the vacancy + H₂, in a cell of charge +2", "site": "a vacancy of O", "place": "0.4 Å into the amorphous Al₂O₃ from interface 1, the upper (001) face of Ge under Al₂O₃", "stack": "Al₂O₃ on Ge(001)", "series": ["the reactions of one O vacancy (at O97, a vacancy of O) in a stack of Al₂O₃ on Ge(001), by the reagent"], "model": "The clean cell has 242 atoms and is 11.4 × 11.4 Å in the plane. It repeats 17 Å of Ge and 13 Å of amorphous Al₂O₃, with no vacuum. The cell is a periodic stack of 17 Å of Ge(001), at its own r²SCAN lattice in the plane, and 13 Å of amorphous Al₂O₃, of about 3.1 g/cm³. The channel's two faces have 25 Ge–O and 4 Ge–H bonds, and 2 Ge–Ge between their own atoms. The film has just enough oxygen to close every shell. The learned potentials NEP89 and PET-MAD melted the film and cooled it over about 140 ps, with restraints that kept the faces' chosen bonds, the layers and a small dipole, and kept it from crystallising. It was chosen from several such quenches for a clean gap and a weak field in the channel, in r²SCAN. r²SCAN made and undid 12 defects in it, to let it settle, and relaxed its atoms and its period. A real interface has many local structures, and this is only one model. ", "method": "Plane-wave PAW DFT in our DFT code, with waves that fade out about a cutoff of 510 eV and end at 561, the one k-point (¼, ¼, ¼) and 0.01 eV of Gaussian smearing. A model of springs sketched routes for this step, with its possible partners and the sides from which they meet. A learned potential followed those, and proposed 3 routes. The meta-GGA r²SCAN took a single point at each one's top, and relaxed the ends of each, with all atoms free in a fixed lattice. It ran a climbing-image nudged elastic band of five inner images on 1 of them. The values in the screened hybrid HSE06 and the double range-separated hybrid HISS are single points on r²SCAN's structures. A charge's periodic images are removed by this study's own solution of Komsa and Pasquarello's model for layered dielectrics. A band edge is the bulk's in the same functional, lined up by the potential in its layer. Every functional's start, top and end were solved with a search for lower electronic states. This is one step at one site of one model, and another mechanism can be lower. The energies have no vibrations, tunnelling or temperature.", "known_errors": "Against 10 measured activation energies of H₂'s reaction with dangling bonds and of the H's loss, with zero-point terms, HSE06 was 0.35 eV off on average (16% of their size). That missed our marks, but beat predicting no change between like cases. The others' mean misses were: HISS 0.36 eV (17%), r²SCAN 0.39 eV (18%). At the Si and Ge of a channel, its barriers counted from H₂ in the gas were on average 0.33 eV too low (21%), and its energies to free an H atom 0.48 eV too high (18%). Some of the measured barriers count from H₂ dissolved in the oxide, which could move that first error by 0.1 eV (6%) either way. Those are all in Si, SiGe, SiC or SiO₂, and no other material's, passivant's or step's energy was checked. In 162 cases drawn at random, a wider search from another seed found a top over 0.1 eV lower in r²SCAN for 11, by up to 1.05 eV (65% of its barrier). In 124 cases, VASP's r²SCAN barrier on the same structures differed by 0.01 eV on average (0.9%).", "notes": ["The hybrids' values are single points on r²SCAN's path.", "In HSE06 and HISS the top has a hole in the stack's own bands, or on atoms further from the site. Its energy then may depend on this thin cell, so no barrier or reaction energy uses it.", "In HSE06, HISS and r²SCAN the end has two holes in the stack's own bands, or on atoms further from the site. Its energy then may depend on this thin cell, so no barrier or reaction energy uses it.", "In r²SCAN the top has two holes in the stack's own bands, or on atoms further from the site. Its energy then may depend on this thin cell, so no barrier or reaction energy uses it."], "conventions": "The reaction energy is the end's less the start's. Each is this route's own local minimum, with the reactants or the products side by side, and their lowest form can lie well under it. Atoms keep their numbers in the clean stack, but for added ones and the site's own H, which follow those, and z runs across the layers. Each near atom is given in one periodic image, so a bond may cross the cell's edge. An IAO charge is an atom's charge in our DFT code's intrinsic atomic orbitals. This thin cell's gap is wider than the bulk's, so it can hold a carrier on atoms that it would leave in a thick layer.", "bonds_in_r²SCAN": {"broken": ["Ge89–H243", "Ge90–H243", "Al161–O198", "O223–H244"], "formed": ["Ge89–Ge90", "Al120–O207", "Al161–O223", "H243–H244"]}, "paths": {"r²SCAN": {"distance_along_it_angstrom": [0.0, 1.62, 3.32, 4.24, 5.78, 7.45, 8.17], "uncorrected_energy_eV": [0.0, 0.35, 1.26, 1.6, 1.65, 0.27, 0.2], "lengths_angstrom": {"Ge89–Ge90": [3.54, 3.55, 2.66, 2.64, 2.58, 2.64, 2.63], "Ge89–H243": [1.79, 1.85, 2.89, 2.77, 2.82, 2.82, 3.14], "Ge90–H243": [1.75, 1.71, 1.67, 1.63, 1.85, 2.74, 3.0], "Al120–O207": [2.6, 2.61, 2.62, 2.6, 2.13, 2.08, 2.09], "Al161–O198": [1.98, 2.04, 2.05, 2.06, 2.52, 2.61, 2.61], "Al161–O223": [3.17, 2.93, 2.94, 2.89, 2.09, 1.88, 1.88], "O223–H244": [1.02, 0.97, 0.97, 0.97, 1.09, 2.58, 2.1], "Al237–H243": [3.39, 3.36, 3.3, 2.89, 2.61, 2.88, 3.27], "H243–H244": [2.73, 2.6, 2.58, 1.83, 1.23, 0.74, 0.75]}}}, "hydrogen's_vibrations_in_r²SCAN": {"moving_atoms_with_all_others_held": ["H243", "H244"], "harmonic_modes_per_cm": {"start": [626, 767, 979, 1272, 1314, 2578], "top": ["266i", 648, 857, 1118, 1297, 1862], "end": [279, 406, 453, 499, 595, 4297]}, "zero_point_energy_to_add_eV": {"barrier": {"H": -0.109, "D": -0.077}, "reverse_barrier": {"H": -0.046, "D": -0.033}, "reaction_energy": {"H": -0.063, "D": -0.044}}}, "electrons_in_HSE06": {"gap of Ge, eV": 0.67, "start": {"iao_charges": {"H243": -0.14, "H244": 0.38, "Ge90": 0.7, "Al237": 1.37, "Ge89": 0.69, "O223": -0.8}, "localised orbitals over the valence edge of Ge": [{"eV": 0.51, "spin": "both", "filling": 0.0, "largest_shares": {"Ge89": 0.09, "Ge90": 0.09, "H243": 0.08, "Ge86": 0.04}}]}, "top": {"iao_charges": {"H243": -0.24, "H244": 0.32, "Ge90": 0.51, "Al237": 1.36, "Ge89": 0.6, "O223": -0.77}, "hirshfeld_spins": {"Ge82": 0.13, "Ge90": 0.04, "Ge81": 0.04, "Ge93": 0.04}}, "end": {"iao_charges": {"H243": -0.04, "H244": 0.05, "Ge90": 0.53, "Al237": 1.35, "Ge89": 0.58, "O223": -0.9}}}, "ends_in_r²SCAN": {"start": [{"atom": "H243", "bonds_angstrom": {"Ge90": 1.748, "Ge89": 1.794}, "bond_angles_degrees": [177.7]}, {"atom": "H244", "bonds_angstrom": {"O223": 1.021}}, {"atom": "Ge90", "bonds_angstrom": {"O101": 1.735, "H243": 1.748, "Ge82": 2.428, "Ge81": 2.447}, "bond_angles_degrees": [97.1, 101.3, 102.6, 112.6, 112.7, 125.3]}, {"atom": "Al237", "bonds_angstrom": {"O101": 1.698, "O146": 1.734, "O223": 1.808, "O198": 1.859}, "bond_angles_degrees": [89.9, 110.0, 110.5, 111.8, 114.1, 117.3]}, {"atom": "Ge89", "bonds_angstrom": {"O100": 1.776, "H243": 1.794, "Ge83": 2.45, "Ge86": 2.509}, "bond_angles_degrees": [89.5, 91.9, 101.0, 109.7, 122.4, 126.0]}, {"atom": "O223", "bonds_angstrom": {"H244": 1.021, "Al237": 1.808, "Al199": 1.892}, "bond_angles_degrees": [101.4, 111.0, 141.2]}], "end": [{"atom": "H243", "bonds_angstrom": {"H244": 0.746}}, {"atom": "H244", "bonds_angstrom": {"H243": 0.746}}, {"atom": "Ge90", "bonds_angstrom": {"O101": 1.73, "Ge82": 2.481, "Ge81": 2.532, "Ge89": 2.626}, "bond_angles_degrees": [102.4, 102.5, 108.3, 113.2, 115.0, 115.9]}, {"atom": "Al237", "bonds_angstrom": {"O101": 1.69, "O146": 1.742, "O223": 1.761, "O198": 1.854}, "bond_angles_degrees": [93.8, 98.5, 106.3, 109.7, 112.1, 130.2]}, {"atom": "Ge89", "bonds_angstrom": {"O100": 1.748, "Ge83": 2.456, "Ge86": 2.547, "Ge90": 2.626}, "bond_angles_degrees": [98.0, 100.3, 101.4, 114.3, 116.1, 123.1]}, {"atom": "O223", "bonds_angstrom": {"Al237": 1.761, "Al199": 1.844, "Al161": 1.885}, "bond_angles_degrees": [96.7, 100.5, 153.5]}]}, "near_atoms_in_r²SCAN_angstrom": {"start": {"H244": [0.32, -1.79, 0.62], "O223": [0.14, -0.82, 0.88], "H243": [1.63, -1.81, -1.77], "Al237": [1.68, 0.11, 1.02], "H102": [-0.4, 2.05, -0.78], "Al199": [-1.58, -0.96, 1.66], "O105": [-2.7, -0.74, 0.14], "Ge90": [2.82, -0.53, -1.88], "O101": [2.85, -0.12, -0.19], "Al161": [-0.21, 1.89, 2.49], "O198": [1.32, 1.92, 1.23], "O134": [-1.42, 0.63, 2.68], "Ge89": [0.41, -3.11, -1.59], "Ge91": [0.34, 2.73, -1.96], "O100": [0.39, -3.32, 0.17], "Ge94": [-3.1, -0.85, -1.65], "O146": [2.32, 0.05, 2.63], "O182": [-0.71, 3.33, 1.59], "Ge86": [-1.21, -1.73, -2.93], "Ge81": [1.66, 1.15, -3.23], "O167": [-1.17, -2.39, 2.76], "O178": [1.01, 2.09, 3.71], "Al175": [2.66, 1.89, 2.72], "Ge73": [0.12, -0.27, -4.49], "Al235": [0.19, -2.61, 3.88], "Al120": [-2.92, 0.13, 3.7], "O186": [1.32, -3.63, 2.84], "Al168": [0.34, -4.55, 1.54], "Al241": [2.65, -0.69, 4.2], "O207": [-4.68, 1.0, 1.99], "O236": [4.25, 1.68, 1.97], "O107": [-2.25, -4.84, -0.5], "Ge82": [4.61, -1.63, -3.09], "Ge83": [1.65, -4.61, -3.08], "Ge74": [3.11, -3.08, -4.45]}, "top, those over 0.1 Å from the start": {"H244": [0.0, 0.0, 0.0], "O223": [0.03, 0.02, 1.09], "H243": [0.44, -0.19, -1.13], "Al237": [1.88, 0.25, 1.01], "H102": [-0.38, 2.17, -0.79], "Ge90": [2.08, -0.85, -1.7], "O101": [2.84, -0.49, -0.16], "Al161": [-0.29, 1.67, 2.35], "O198": [1.81, 2.08, 1.03], "O134": [-1.66, 0.67, 2.79], "Ge89": [0.62, -2.97, -1.56], "O100": [0.43, -3.45, 0.11], "O146": [2.44, 0.11, 2.63], "O182": [-0.61, 3.21, 1.5], "O178": [0.99, 2.05, 3.47], "Al175": [2.76, 1.96, 2.63], "Al120": [-3.18, 0.13, 3.6], "Al168": [0.42, -4.6, 1.49], "O207": [-4.57, 0.86, 2.16], "O236": [4.41, 1.67, 2.04], "Ge82": [4.41, -1.5, -2.99]}, "end, those over 0.1 Å from the start": {"H244": [-0.43, 0.15, -0.77], "O223": [-0.02, 0.12, 1.29], "H243": [-0.35, 0.08, -1.51], "Al237": [1.71, 0.27, 1.02], "H102": [-0.36, 2.31, -0.7], "Al199": [-1.55, -0.8, 1.76], "Ge90": [2.46, -0.94, -1.79], "O101": [2.7, -0.44, -0.15], "Al161": [-0.33, 1.63, 2.37], "O198": [1.83, 2.12, 1.0], "O134": [-1.76, 0.75, 2.87], "Ge89": [0.7, -2.88, -1.55], "O100": [0.47, -3.43, 0.1], "O146": [2.46, 0.12, 2.59], "O182": [-0.61, 3.21, 1.54], "Ge86": [-1.16, -1.85, -2.94], "Ge81": [1.66, 1.07, -3.11], "O167": [-1.1, -2.3, 2.77], "O178": [0.99, 2.05, 3.47], "Al175": [2.75, 1.97, 2.59], "Al120": [-3.25, 0.14, 3.6], "Al168": [0.44, -4.58, 1.48], "O207": [-4.61, 0.83, 2.17], "O236": [4.42, 1.71, 2.05], "Ge82": [4.49, -1.61, -3.03]}}, "other_routes_in_r²SCAN": ["Its start relaxed to quite another structure."], "run_times": ["r²SCAN relaxation in our DFT code (242 atoms): 102 s on 16 vCPUs (AMD EPYC).", "r²SCAN single point with a search for lower states in our DFT code, 4 runs (242 to 243 atoms): 150 to 686 s each on 16 vCPUs (AMD EPYC, Intel Xeon).", "sketches of the reaction's routes from a model of springs: 4 s on 2 vCPUs (AMD EPYC).", "searches for saddles and their ends with a learned potential, and not DFT (243 atoms): 81 s on one shared H100.", "r²SCAN single point in our DFT code, 3 runs (243 atoms): 74 to 130 s each on 16 vCPUs (AMD EPYC, Intel Xeon).", "r²SCAN relaxation of a reaction's end in our DFT code, 6 runs (243 atoms): 172 to 479 s each on 16 vCPUs (AMD EPYC, Intel Xeon).", "r²SCAN elastic band in our DFT code (243 atoms): 1,892 s on 32 vCPUs (Intel Xeon).", "HSE06 single point with a search for lower states in our DFT code (243 atoms): 7,734 s on 32 vCPUs (Intel Xeon).", "HSE06 single point with a search for lower states in our DFT code, 3 runs (242 to 243 atoms): 45 to 49 s each on one H100.", "HISS single point with a search for lower states in our DFT code, 4 runs (242 to 243 atoms): 59 to 92 s each on one H100.", "r²SCAN displacements of hydrogen in our DFT code, 3 runs (243 atoms): 427 to 871 s each on 16 vCPUs (AMD EPYC, Intel Xeon)."]}